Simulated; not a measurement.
{"formula": "Sc2Mg2Ag2AuIn", "space_group": "P-4m2", "property": "optical response and colour of a metal", "method": {"name": "r²SCAN", "program": "dft", "known_error": "In our tests on 21 metals, its reflectance near 633 nm missed the measured one by 4 percentage points in the median, but by 19 to 28 in copper, TiN and AuAl₂, and in an earlier test by 38 in VN."}, "notes": ["The spectrum is that of independent particles, without local fields or spin–orbit coupling. The free electrons' damping isn't calculated, but taken as 0.1 eV. The transitions between bands are smeared by 0.1 eV, and their lifetimes, which would smooth peaks and dips, are left out.", "A reflectance is a flat surface's at normal incidence, and the colour is that of its mirror reflection in daylight. They and ε are means over polarisations. The film is free-standing and has that mean ε, and the sunlight is AM1.5G. The sphere is far smaller than the wavelength, and a value for a range is a mean over photon energy. The dip is the lowest clear local minimum from 390 to 750 nm, and its place is only rough.", "r²SCAN puts the filled d bands of Ag too high, so any transitions from them begin too low, in a true metal by some tenths of an eV.", "The lowest plasmon is taken as the first energy at which ε₁ rises through zero with an ε₂ under 2, or under 5 if that zero is sharp. The strongest peak of energy loss can lie far higher. Over 8 eV ε₁ often grazes zero, so the plasmon can be many eV wide, and another zero could have counted. Its energy hasn't been tested against measurement."], "values": {"unscreened_plasma_energy_of_free_electrons_eV": 4.58, "least_unscreened_plasma_energy_over_polarisations_eV": 4.35, "polarisation_of_plasmon_and_onset": "none, as they are those of the mean ε", "lowest_plasmon_eV": 11.56, "interband_onset_eV": null, "reflectance_percent": {"450 nm": 36, "550 nm": 44, "633 nm": 54, "650 nm": 56}, "permittivity_at_633_nm": {"ε1": -4.7, "ε2": 10}, "dip_in_reflectance": {"wavelength_nm": 460, "reflectance_percent": 35}, "interband_ε2": {"0.5 eV": 64, "0.75 eV": 53, "1 eV": 37, "1.25 eV": 23, "1.5 eV": 15, "2 eV": 9.8, "3 eV": 12, "5 eV": 8.4}, "plasmonic_quality_−ε1/ε2_at_633_nm": 0.45, "colour_CIELAB": {"L*": 73, "a*": 6, "b*": 10, "C*": 12}, "sunlight_absorbed_by_an_opaque_piece_percent": 40, "daylight_through_a_10_nm_film_percent": 43, "width_of_hyperbolic_range_eV": 0.0, "absorption_of_a_small_sphere_in_water_um2_per_um3": {"400 to 700 nm": 22, "700 to 1350 nm": 6.0}, "mean_interband_ε2_from_800_to_2500_nm": 38}, "structure": {"cell": {"a": 4.77, "c": 6.831}, "sites": [["Sc", "2g", 0, 0.5, 0.2358], ["Mg", "2g", 0, 0.5, 0.7606], ["Ag", "1a", 0, 0, 0], ["Ag", "1c", 0.5, 0.5, 0.5], ["Au", "1b", 0.5, 0.5, 0], ["In", "1d", 0, 0, 0.5]], "relaxed_in": "r²SCAN", "starting_structure": "a calculated one from the Open Quantum Materials Database"}, "ground_state": {"method": "r²SCAN", "program": "dft", "energy_above_hull_meV_per_atom": 23, "magnetic_order": "none"}, "notes_on_the_results": {"notes": ["The free electrons' plasma energy is 4.58 eV (4.7 across c and 4.4 along c). The mean ε₁ first rises through zero at 2.40 eV, but with an ε₂ of 8.7 that is too damped to count as a plasmon. The lowest zero that is sharp, or has little loss, is the plasmon at 11.56 eV.", "Up to 8 eV, the mean ε₂ of the transitions between bands has a local peak of 13 at 3.3 eV. It is already over 1 at 0.3 eV, the lowest energy that is looked at, so no onset is given. A clear window, in which it stays under 1 just above the plasmon, is looked for only where the plasmon lies under 5 eV.", "At 633 nm, depending on the polarisation, it reflects 53% across c and 57% along c, a contrast of 4 points.", "Between 0.5 and 5 eV, a small sphere of it in water absorbs with its most prominent peak at 2.27 eV, where its cross-section for each volume is 26 μm² per μm³ and ε is −1.3 + 8.5i. By 5 eV that cross-section has risen further, to 61. The sphere's plasmon needs ε₁ near −3.5 and a small ε₂.", "From 3.28 eV to 3.39 eV, ε₁ is negative for one polarisation and positive for another. But to count as hyperbolic it has to be larger in size than ε₂ in both, and no such range is 0.05 eV wide. Within that stretch it comes nearest at 3.35 eV, where ε is 0.57 + 14i across c and −0.48 + 13i along c."]}, "run_times": {"this_property": ["r²SCAN single point with independent-particle optics (8 atoms, 392 k-points, 196-point k-mesh for the optics, 114 bands, k·p interpolation between the k-points): 68 s on 4 vCPUs (AMD EPYC)."]}}